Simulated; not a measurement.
{"formula": "FrTl2Cl3", "space_group": "I4/mmm", "property": "band gap", "method": {"name": "HSE06, without phonons or spin–orbit coupling, but for the values that name the coupling", "program": "dft", "known_error": "In our tests on ten halides of Tl or Pb, HSE06 without spin–orbit coupling missed the measured gap by 0.3 eV on average, either way."}, "notes": ["HSE06's band edges were sought on its k-mesh, at points where the ground state's bands lie at or near their edges, and where its own levels pointed to a narrower gap. So a place that symmetry doesn't fix is usually taken from those bands, and is only rough.", "The change that spin–orbit coupling makes to the gap is from HSE06 made self-consistent with it.", "In our tests on five halides of Tl or Pb, HSE06's gap with the coupling was 0.4 to 1.0 eV narrower than the measured one.", "Coordinates of k are in the reciprocal axes of the conventional cell.", "The remaining notes are on the crystal's structure and ground state.", "Nearly all the compounds of Fr from which the hull is built are copies of like elements' compounds, so a missing competing phase is likelier than usual."], "structure": {"cell": {"a": 4.709, "c": 19.693}, "sites": [["Fr", "2a", 0, 0, 0], ["Tl", "4e", 0, 0, 0.3314], ["Cl", "2b", 0, 0, 0.5], ["Cl", "4e", 0, 0, 0.1774]], "relaxed_in": "r²SCAN+rVV10", "starting_structure": "a guess, made by putting other elements into another crystal's structure, with its cell estimated from like compounds, by learned potentials and a fit to DFT's volumes"}, "values": {"band_gap_eV": 3.98, "gap_type": "direct", "valence_top_at": "near k = (0.5, 0, 0)", "conduction_bottom_at": "near k = (0.5, 0, 0)", "least_direct_gap_eV": 3.98, "band_gap_with_spin_orbit_eV": 3.72, "least_direct_gap_with_spin_orbit_eV": 3.72}, "ground_state": {"method": "r²SCAN+rVV10", "program": "dft", "energy_above_hull_meV_per_atom": 72, "band_gap_eV": 3.4, "band_gap_with_spin_orbit_eV": 3.13, "magnetic_order": "none"}, "run_times": {"this_property": ["HSE06 single point with band energies, 2 runs (6 atoms, 25 k-points): 10 s (bands at 2 k-points) and 11 s (bands at 1 k-point) on 16 vCPUs (Intel Xeon).", "HSE06+SOC single point with band energies (6 atoms, 25 k-points, bands at 1 k-point): 1.8 min on 32 vCPUs (Intel Xeon).", "Together these used 62 vCPU-minutes."]}}